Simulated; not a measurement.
{"formula": "Li2O", "space_group": "Fm-3m", "property": "point defect", "of": {"defect": "Yb on Li's site"}, "method": {"name": "r²SCAN supercell at one k-point, searched from several starting structures in PBEsol, corrected for its size, and set against HSE06's band edges", "program": "VASP 6.6.1, with our DFT code for the band edges and the permittivity, and pydefect 0.10.1 for the correction", "known_error": "Levels of a 4f shell weren't checked against measurement, but in r²SCAN Eu's lay 1.1 and 2.9 eV nearer the valence band, in two crystals, than an empirical model of spectra puts them; formation energies were 0.5 eV off for Schottky and Frenkel pairs, nearly all in halides, and a like calculation of neutral oxygen vacancies was 0.8 eV off."}, "notes": ["Only the nearest neighbours are listed, so longer bonds may be left out.", "The remaining notes are on the crystal's structure and ground state.", "The gap in r²SCAN is typically 20 to 30% too narrow, by our tests."], "caution": "Some of these results are doubtful; see the notes after them.", "structure": {"cell": {"a": 4.573}, "sites": [["Li", "8c", 0.25, 0.25, 0.25], ["O", "4a", 0, 0, 0]], "relaxed_in": "r²SCAN", "starting_structure": "a measured one from the Crystallography Open Database"}, "values": {"stable_charges": null, "transition_levels": null, "formation_energy_with_fermi_level_at_valence_band_top_eV": null, "formation_energy_with_fermi_level_in_mid_gap_eV": null}, "ground_state": {"method": "r²SCAN", "program": "our DFT code", "energy_above_hull_meV_per_atom": 0, "magnetic_order": "none"}, "notes_on_the_results": {"notes": ["Charges from +2 to −3 were calculated, in a supercell of 81 atoms whose images lie 9.7 Å apart. There, at one mean-value k-point, away from Γ, VASP relaxed 22 defect structures with PBEsol, and then, with r²SCAN, the best at each charge that the defect held. A relaxation stops, often at its first step in the second functional, once it is predicted to gain under 4 meV more in the first or 8 meV in the second, and that gain is counted. One that runs out of steps may have up to 50 meV left. The size correction (after Kumagai and Oba) uses a static permittivity of 7.0.", "The band edges are HSE06's, by our DFT code, 6.7 eV apart. Aligned by the mean electrostatic potential, HSE06's valence-band top lies 0.82 eV below r²SCAN's, and its conduction-band bottom 0.08 eV above r²SCAN's, whose gap is 5.76 eV with the supercell's settings. Unless it is said below, a deep level stays put while those edges move, so its depth changes by that edge's shift.", "The defect's levels aren't settled, since at a charge of +2 a run didn't finish or didn't settle.", "The study goes on without counting those runs of the defect, so none of the numbers below is settled. That leaves no calculated state at a charge of +2, though one there may be stable. It may lie far lower, so any formation energy below may be far too high, and any charge beyond those that were calculated is a guess. As the Fermi level rises through the gap, the defect's charge goes from +1 to 0. (+1/0) lies 5.34 eV above the valence-band top and 1.32 eV below the conduction-band bottom: its electron traps itself on a single Yb (one with 4 O neighbours). That comes from the closed shell's own orbital, counted from the band edge, which avoids the self-interaction that spreads such a carrier. This level moves with that edge, so HSE06's shift is no part of its depth. In our tests an electron that spreads this far over its neighbours came out up to 1 eV deeper than in HSE06, where that charge often wasn't stable.", "At a charge of +1, it has 4 O at 2.12 Å and 6 Li at 2.52 Å, where Li had 4 O at 1.98 Å and 6 Li at 2.29 Å. At a charge of 0 the defect has the trapped electron. 37% of its orbital is on one Yb. The Yb's 4 bonds to O, of 2.12 Å, lengthen by between 0.00 and 0.09 Å.", "Formation energy, not settled: 1.95 eV with the Fermi level in mid-gap (−1.38 eV at the valence-band top and 3.96 eV at the conduction-band bottom), under the conditions of growth that favour the defect most, with chemical potentials, counted from the elements at 0 K, of −0.41 eV for Yb and 0.00 eV for Li, in equilibrium with elemental Li and solid YbO from the Materials Project. Where the energy is below zero, the defect would form until it had moved the Fermi level.", "At a charge of 0 the defect can capture a hole from the valence-band top, which frees 5.34 eV. Its luminescence isn't settled, since its levels aren't, so these numbers are only for information. The atoms then move, by 1.8 amu^½ Å in mass-weighted distance, and give 1.56 eV to phonons, so the emission peaks at 3.78 eV. Of that relaxation, 0.51 eV is the correction for the cell's size, mostly for the ions' polarisation beyond it. The motion and its forces are only those within the cell. By the forces that set off that motion, the phonons' mean energy is 72 meV, and so the Huang–Rhys factor is 22. That makes the band 0.79 eV wide at half its height in the cold, and 0.84 eV at 300 K. The two states' parabolas cross 2.3 eV up, which is the classical barrier to capture without light. Any error in HSE06's gap passes into these energies.", "At a charge of +2 at least one starting structure didn't settle, or rearranged the whole cell, and is left out. Where Yb has a partly filled d or f shell, its levels are less sure, since r²SCAN misplaces such a shell. Spin–orbit coupling is left out, though it is strong in the f shell of Yb."]}, "run_times": {"this_property": ["Our DFT code, r²SCAN single point (3 atoms, 7×7×7 k-mesh): 1 s on 4 vCPUs (AMD EPYC).", "Our DFT code, HSE06 single point with band energies (3 atoms, 6×6×6 k-mesh, bands at 1 k-point): 3 s on 16 vCPUs (Intel Xeon).", "Our DFT code, r²SCAN single point with band energies (3 atoms, 9×9×9 k-mesh, bands at 4 k-points): 1 s on 4 vCPUs (AMD EPYC).", "Our DFT code, r²SCAN DFPT Γ-point phonons, permittivity and Born charges with their ground state (3 atoms, 7×7×7 k-mesh): 3 s on 4 vCPUs (AMD EPYC).", "pydefect, finite-size charge corrections, 25 runs: 2 to 4 s each on 4 vCPUs, summing to 58 s.", "Its runs, timed or not, include those on the perfect crystal, and any on an element, but not those behind its hull of competing phases."]}}